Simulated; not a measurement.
{"formula": "SrRuZnP", "space_group": "P4/nmm", "property": "optical response and colour of a metal", "method": {"name": "r²SCAN", "program": "dft", "known_error": "In our tests on 21 metals, its reflectance near 633 nm missed the measured one by 4 percentage points in the median, but by 19 to 28 in copper, TiN and AuAl₂, and in an earlier test by 38 in VN."}, "notes": ["The spectrum is that of independent particles, without local fields or spin–orbit coupling. The free electrons' damping isn't calculated, but taken as 0.1 eV. The transitions between bands are smeared by 0.1 eV, and their lifetimes, which would smooth peaks and dips, are left out.", "A reflectance is a flat surface's at normal incidence, and the colour is that of its mirror reflection in daylight. They and ε are means over polarisations. The film is free-standing and has that mean ε, and the sunlight is AM1.5G. The sphere is far smaller than the wavelength, and a value for a range is a mean over photon energy. The dip is the lowest clear local minimum from 390 to 750 nm, and its place is only rough.", "The lowest plasmon is taken as the first energy at which ε₁ rises through zero with an ε₂ under 2, or under 5 if that zero is sharp. The strongest peak of energy loss can lie far higher."], "values": {"unscreened_plasma_energy_of_free_electrons_eV": 4.31, "least_unscreened_plasma_energy_over_polarisations_eV": 1.55, "polarisation_of_plasmon_and_onset": "across c", "lowest_plasmon_eV": 4.71, "interband_onset_eV": null, "width_of_clear_window_above_plasmon_eV": 0.0, "reflectance_percent": {"450 nm": 40, "550 nm": 51, "633 nm": 51, "650 nm": 52}, "permittivity_at_633_nm": {"ε1": -2.9, "ε2": 13}, "dip_in_reflectance": {"wavelength_nm": 400, "reflectance_percent": 35}, "interband_ε2": {"0.5 eV": 26, "0.75 eV": 16, "1 eV": 20, "1.25 eV": 24, "1.5 eV": 20, "2 eV": 13, "3 eV": 7.5, "5 eV": 5.6}, "plasmonic_quality_−ε1/ε2_at_633_nm": 0.23, "colour_CIELAB": {"L*": 76, "a*": -3, "b*": 11, "C*": 11}, "sunlight_absorbed_by_an_opaque_piece_percent": 45, "daylight_through_a_10_nm_film_percent": 37, "width_of_hyperbolic_range_eV": 0.32, "absorption_of_a_small_sphere_in_water_um2_per_um3": {"400 to 700 nm": 25, "700 to 1350 nm": 6.3}, "mean_interband_ε2_from_800_to_2500_nm": 20}, "structure": {"origin_choice": 2, "cell": {"a": 3.967, "c": 11.235}, "sites": [["Sr", "2c", 0.25, 0.25, 0.2463], ["Ru", "2a", 0.75, 0.25, 0], ["Zn", "2b", 0.75, 0.25, 0.5], ["P", "2c", 0.25, 0.25, 0.8935]], "relaxed_in": "r²SCAN", "starting_structure": "a calculated one from the Alexandria database"}, "ground_state": {"method": "r²SCAN", "program": "dft", "energy_above_hull_meV_per_atom": 105, "magnetic_order": "none"}, "notes_on_the_results": {"notes": ["The free electrons' plasma energy is 4.31 eV (5.2 across c and 1.6 along c). The plasmon is given for light polarised across c, where the crystal conducts best. That polarisation's ε₁ first rises through zero at 3.08 eV, but with an ε₂ of 8.5 that is too damped to count as a plasmon. The lowest zero that is sharp, or has little loss, is the plasmon at 4.71 eV. By axis, the lowest plasmons are: 4.71 eV (a zero at 3.08 eV is too damped) across c and none under 8 eV (a zero at 0.29 eV is too damped) along c.", "Up to 8 eV, the mean ε₂ of the transitions between bands has local peaks of 24 at 1.2 eV, 9.4 at 3.3 eV and 5.6 at 5.0 eV. For light polarised across c, the ε₂ of the transitions between bands is already over 1 at 0.3 eV, the lowest energy that is looked at, so no onset is given. It is over 1 at the plasmon, so no clear window, in which it would stay under 1, opens there.", "At 633 nm, by axis, ε is −4.8 + 14i across c and 0.76 + 11i along c. Depending on the polarisation, it reflects 56% across c and 42% along c, a contrast of 14 points.", "Between 0.5 and 5 eV, a small sphere of it in water absorbs with its most prominent peak at 4.44 eV, where its cross-section for each volume is 83 μm² per μm³ and ε is −1.8 + 3.7i for the polarisation that absorbs most. The sphere's plasmon needs ε₁ near −3.5 and a small ε₂.", "From 0.48 eV to 0.80 eV the crystal is hyperbolic: ε₁ is negative for one polarisation and positive for another, and in both larger in size than ε₂. The loss matters least at 0.64 eV, where ε is −56 + 27i across c and 18 + 13i along c. Its lower end is set by the positive ε₁, and just beyond it ε is 13 + 13i along c. Its upper end is set by the positive ε₁, and just beyond it ε is 18 + 18i along c."]}, "run_times": {"this_property": ["r²SCAN single point with independent-particle optics (8 atoms, 324 k-points, 162-point k-mesh for the optics, 117 bands, k·p interpolation between the k-points): 74 s on 4 vCPUs (AMD EPYC)."]}}